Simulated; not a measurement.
{"formula": "Sr2BiAlS5", "space_group": "Cmc2_1", "property": "large polarons", "method": {"name": "r²SCAN, by Fröhlich's model and Feynman's solution of it, from the band masses, the Born charges and the vibrations at Γ", "program": "dft", "known_error": "In our tests on six simple semiconductors and halides, the electrons' coupling lay within 20% of the value that follows from measurements in five (listed by Devreese, arXiv:cond-mat/0004497) and was half of it in CuCl (whose measured phonon we took from memory), and holes, edges of d or f bands and compounds of Pb, Bi or Po weren't tested."}, "notes": ["Spin–orbit coupling is left out. Where an edge is made of the levels of Bi, other than s levels, it can change that carrier's mass severalfold, and the other values change with the mass.", "Masses are in electron masses, at the polar phonons' energy from each band edge, and α is the Fröhlich coupling. The model leaves out short-range forces, which can trap a carrier whatever its α.", "Here k is in the reciprocal vectors of the cell that is given.", "The remaining notes are on the crystal's structure and ground state.", "Without spin–orbit coupling, the gap in r²SCAN of a compound of Pb, Bi or Po can be far wider than the real one, as it is in PbTe and Bi₂Te₃.", "With spin–orbit coupling a gap in r²SCAN is usually too narrow, so it needn't be nearer the real one than the gap without."], "values": {"electron_frohlich_coupling": null, "electron_polaron_binding_meV": null, "electron_polaron_mass_m_e": null, "hole_frohlich_coupling": 2.86, "hole_polaron_binding_meV": 85, "hole_polaron_mass_m_e": 2.0, "mean_longitudinal_polar_phonon_meV": 29}, "structure": {"cell": {"a": 3.971, "b": 17.741, "c": 12.581}, "sites": [["Sr", "4a", 0, 0.1115, 0], ["Sr", "4a", 0, 0.1262, 0.3504], ["Bi", "4a", 0, 0.2032, 0.646], ["Al", "4a", 0, 0.4505, 0.263], ["S", "4a", 0, 0.0245, 0.6716], ["S", "4a", 0, 0.2867, 0.9951], ["S", "4a", 0, 0.3271, 0.31], ["S", "4a", 0, 0.3484, 0.6729], ["S", "4a", 0, 0.4919, 0.9184]], "relaxed_in": "r²SCAN", "starting_structure": "a calculated one from the Alexandria database"}, "ground_state": {"method": "r²SCAN", "program": "dft", "energy_above_hull_meV_per_atom": 12, "magnetic_order": "none"}, "notes_on_the_results": {"notes": ["ε∞ is 5.86 and ε₀ is 20.7, and 1/ε∞ − 1/ε₀, as a mean over directions, is 0.121. The longitudinal polar modes that screen most lie between 15 and 53 meV. One mean stands for them only roughly.", "Electrons, at a point near k = (0, 0.77, 0.21): the conductivity mass is 0.66, and α uses ⟨√m⟩² = 1.2. Summed over the polar modes, α is 3.02, and with a mean phonon of 28 meV the length √(ħ/2mω) is 10.5 Å. The polaron is bound by 88.6 meV, and its mass is 2.2. With the band's anisotropy, the coupling adds to the polaron's mass, to first order, as α = 5.34 would in a round band. By direction and band, the masses run from about 0.26 to 36 or more, so one mass stands for them only roughly. The band is no ellipsoid, and by a rough estimate its warping could change the polaron's mass by over a fifth. None of these numbers for the electrons counts as a value, since in some directions their band turns back short of the energy at which its mass is fitted, so that the fitted masses jump from one direction to the next.", "Holes, at a point near k = (0.2, 1, 0): the conductivity mass is 1.1, and α uses ⟨√m⟩² = 1.1. Summed over the polar modes, α is 2.86, and with a mean phonon of 29 meV the length √(ħ/2mω) is 11.0 Å. The polaron is bound by 84.9 meV, and its mass is 2.0. By direction and band, the masses run from about 0.65 to 2.6 or more, so one mass stands for them only roughly.", "Each band within 0.12 eV of an edge is calculated out to 0.4 Å⁻¹ from it, and interpolated smoothly between the calculated directions. The conductivity mass is from the carriers' mean squared speed in those bands, by Boltzmann's weights. Their kT is set to two fifths of the phonons' energy, so that a parabolic band's current would be carried at that energy.", "For the coupling and the range of masses, a band is taken as a parabola in each direction, which understates α and the polaron's mass where it flattens further out. Where it doesn't reach the phonons' energy, the parabola is fitted where it comes nearest to that, and is rough. In the coupling, a split-off band counts by its Boltzmann factor at 300 K, or is left out if it's over 0.04 eV away and flat in some direction. A polaron's mass is the conductivity mass times the factor that Feynman's whole solution gives for the ellipsoid that best fits its band."]}, "run_times": {"this_property": ["r²SCAN DFPT Γ-point phonons, permittivity and Born charges with their ground state (18 atoms, 40 k-points, further k-points of its own for the field's response): 96 s on 16 vCPUs (AMD EPYC).", "r²SCAN single point with band energies, 2 runs (18 atoms, 24 k-points): 15 s (bands at 99 k-points) and 32 s (bands at 204 k-points) on 16 vCPUs (AMD EPYC).", "r²SCAN single point with band energies, 2 runs (18 atoms, 24 k-points, bands at 1 k-point): 11 s each on 4 vCPUs (AMD EPYC).", "Together these used 40 vCPU-minutes."]}}